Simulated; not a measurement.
{"formula": "MgV2O6", "space_group": "C2/m", "property": "band gap", "method": {"name": "HSE06, without phonons or spin–orbit coupling, but for the values that name the coupling", "program": "dft"}, "notes": ["Coordinates of k are in the reciprocal axes of the conventional cell.", "The remaining notes are on the crystal's structure and ground state.", "A crystal with this formula and space group has been made, but this one began from another, predicted structure, and needn't have the same arrangement of atoms."], "caution": "The crystal's structure or ground state is in some doubt; see the notes after the results.", "structure": {"cell": {"a": 9.733, "b": 3.46, "c": 6.996, "beta": 98.61}, "sites": [["Mg", "2a", 0, 0, 0], ["V", "4i", 0.2523, 0, 0.6903], ["O", "4i", 0.1035, 0, 0.7694], ["O", "4i", 0.2217, 0, 0.392], ["O", "4i", 0.3791, 0, 0.8815]], "relaxed_in": "r²SCAN", "starting_structure": "a calculated one from the Alexandria database"}, "values": {"band_gap_eV": 4.21, "gap_type": "indirect", "valence_top_at": "zone-boundary point k = (0, 0, 0.5)", "conduction_bottom_at": "zone-boundary point k = (0.5, 0.5, 0)", "least_direct_gap_eV": 4.35, "least_direct_gap_at": "zone-boundary point k = (0.5, 0.5, 0)", "band_gap_with_spin_orbit_eV": 4.21}, "ground_state": {"method": "r²SCAN", "program": "dft", "energy_above_hull_meV_per_atom": 19, "band_gap_eV": 2.97, "magnetic_order": "none"}, "notes_on_the_results": {"notes": ["Spin–orbit coupling doesn't change the gap in r²SCAN on this structure, and so is taken not to change HSE06's.", "The remaining notes are on the crystal's structure and ground state.", "The crystal lies 19 meV per atom above another structure of this formula, one built by analogy with a form of NiV₂O₆, in space group C2/c.", "Another structure of this formula, a measured one (COD 1522587) in space group C2/m too but 13% smaller in volume, lies 6 meV per atom below the crystal."], "on_the_method": {"known_error": "In our tests on 35 oxides of early transition metals to which it gave over 4 eV, HSE06's gap was always wider than the measured one, mostly an edge of absorption, by 1.0 eV on average."}}, "run_times": {"this_property": ["HSE06 single point with band energies (9 atoms, 96 k-points, bands at 4 k-points): 16 s on 16 vCPUs (AMD EPYC).", "r²SCAN+SOC single point with band energies (9 atoms, 80 k-points, with a search for the band edges over many further k-points): 8 s on 16 vCPUs (AMD EPYC).", "Together these used 6.4 vCPU-minutes.", "Of these, the runs added for a study of the band edges with spin–orbit coupling (methods run: r²SCAN+SOC) used 2.1 vCPU-minutes.", "A calculation may also rest on runs that weren't added for it."]}}